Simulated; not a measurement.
{"formula": "Sb2Se3", "space_group": "Fdd2", "property": "surface energy and band edges", "of": {"face": "(1 0 0)", "termination": "Sb, with Se at 0.99 Å beneath it as cut"}, "method": {"name": "r²SCAN+rVV10 on a slab, with HSE06 for the band edges that are marked so", "program": "dft", "known_error": "In our tests on ten faces, ionisation energies were on average 0.4 eV off in HSE06 and 0.8 in r²SCAN, and up to 1.1 and 1.7 too low (MgO), and seven faces' affinities 0.3 and 0.4 eV off on average, and up to 0.9 and 1.2; the surface energy is untested."}, "notes": ["The cut isn't flat, but goes round some atoms.", "The slab is bare and stoichiometric. A learned potential (PET-OMat) chose its cut and starting positions, from which r²SCAN+rVV10 relaxed it, with its middle held. A reconstruction may have been missed.", "The remaining notes are on the crystal's structure and ground state.", "The ground state's two gaps alone don't show whether spin–orbit coupling has inverted the bands.", "With spin–orbit coupling a gap in r²SCAN+rVV10 is usually too narrow, unless the bands are inverted, so it needn't be nearer the real one than the gap without."], "caution": "Some of these results are doubtful; see the notes after them.", "values": {"surface_energy_J_per_m2": null, "ionisation_energy_eV": 4.42, "electron_affinity_eV": 4.12, "ionisation_energy_hse06_eV": 4.53, "electron_affinity_hse06_eV": 3.99, "gap_at_face_eV": 0.3, "tensile_surface_stress_averaged_over_directions_N_per_m": -0.4, "outer_atoms_move_out_from_slab_middle_A": {"Sb": -0.01}}, "measured": ["Measured on Sb2Se3 (Pnma): electron affinity 4.15 eV.", "Measured on Sb2Se3 (orthorhombic, Pbnm setting, Pnma): ionisation energy 5.13 eV ((100) face, XPS valence band edge and secondary electron cut-off)."], "structure": {"cell": {"a": 12.58, "b": 13.102, "c": 6.902}, "sites": [["Sb", "16b", 0.1213, 0.1967, 0], ["Se", "8a", 0, 0, 0.0743], ["Se", "16b", 0.0502, 0.1352, 0.6148]], "relaxed_in": "r²SCAN+rVV10", "starting_structure": "a calculated one from the Alexandria database", "slab": {"atoms": 40, "thickness_A": 25.2, "surface_cell": {"a": 7.4, "b": 7.4, "gamma": 124.4}}}, "ground_state": {"method": "r²SCAN+rVV10", "program": "dft", "energy_above_hull_meV_per_atom": 107, "magnetic_order": "none"}, "notes_on_the_results": {"notes": ["Relaxed in a learned potential, the crystal would itself distort in this face's cell. That may have lowered the surface energy by up to 0.04 J/m², so it isn't given as a value. The slab's free planes may have distorted too, so its other values are less sure.", "The cut breaks 8.8 Sb–Se (2.92 to 3.04 Å) bonds per nm², besides 4.4 Sb–Se (3.18 Å) contacts, for the two new faces together.", "The values leave out spin–orbit coupling, which takes the crystal's gap from 0.30 to 0.17 eV, and can move both band edges. If it inverts the bands, the real face may have states that cross the gap.", "The remaining notes are on the crystal's structure and ground state.", "The crystal lies 107 meV per atom above another structure of this formula, a measured one (COD 1537807) in space group Pnma, whose strongest bonds, judged by their lengths, form chains.", "In r²SCAN+rVV10, a gap as narrow as this crystal's is often half the real one, or less."]}, "run_times": {"this_property": ["The learned potential PET-OMat, first guess at the structure, which DFT may not use (10 atoms): 8 s on 4 vCPUs (AMD EPYC).", "The learned potential PET-OMat, screening and relaxations of candidate slabs, 4 runs (at most 128 atoms): from 49 s (1 face) to 4.5 min (12 faces) on 16 vCPUs, summing to 7.8 min.", "r²SCAN+rVV10 relaxation in a fixed cell, 6 runs (cell with vacuum): from 40 s (30 atoms, 12 k-points, 7 steps) to 2.0 min (50 atoms, 12 k-points, 8 steps) on 16 vCPUs (AMD EPYC), summing to 7.2 min.", "r²SCAN+rVV10 single point, 8 runs (cell with vacuum): from 15 s (30 atoms, 9 k-points) to 56 s (50 atoms, 20 k-points) on 16 vCPUs (AMD EPYC), summing to 4.2 min.", "r²SCAN+rVV10 single point, 3 runs (10 atoms): from 20 s (120 k-points) to 25 s (160 k-points) on 4 vCPUs (AMD EPYC), summing to 66 s.", "r²SCAN+rVV10 single point with band energies, 3 runs (20 k-points, cell with vacuum): from 87 s (40 atoms, bands at 20 k-points) to 2.1 min (50 atoms, bands at 14 k-points) on 16 vCPUs (AMD EPYC), summing to 5.2 min.", "r²SCAN+rVV10 single point with band energies, 2 runs (10 atoms, bands at 1 k-point): 8 s (4×4×4 k-mesh) and 11 s (5×5×5 k-mesh) on 4 vCPUs (AMD EPYC).", "HSE06 single point with band energies, 3 runs (10 atoms, 4×4×4 k-mesh): from 53 s (bands at 2 k-points) to 87 s (bands at 16 k-points) on 16 vCPUs (AMD EPYC), summing to 3.7 min.", "HSE06 single point, 2 runs (30 atoms, cell with vacuum): 94 s (6 k-points) and 2.1 min (9 k-points) on 16 vCPUs (AMD EPYC).", "Together these used 8.6 vCPU-hours.", "These runs were for 3 cuts of its faces together."]}}